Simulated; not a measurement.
{"formula": "NaCaMn2(HPO4)2(PO4)", "space_group": "C2/c", "property": "effective masses", "method": {"name": "r²SCAN+U without spin–orbit coupling or phonons, as the bare bands' conductivity masses, averaged over each edge's carriers at 300 K", "program": "The DFT code and BoltzTraP2 26.3.1"}, "notes": ["A carrier's mass is the harmonic mean over directions.", "The distance to the next band is the least at one k-point, among the states within 0.1 eV of the edge.", "The moments are held in their order, which a real crystal may have lost at 300 K. Another order, even of nearly the same energy, can halve or double a heavy mass.", "Values are capped at 50 mₑ. A heavier mass is only rough, and the interpolation's noise can make it far too light.", "These masses can depend strongly on the U, and with the same U two codes differed by a quarter in one of our tests. Real carriers in such a crystal may hop as small polarons, which are left out.", "The remaining notes are on the crystal's structure and ground state.", "In our tests on oxides of divalent Mn or Ni, the gap in r²SCAN with a U was mostly too narrow, by up to 1.8 eV.", "r²SCAN+U can choose the wrong magnetic order, or give one to a crystal that really has none."], "caution": "Some of these results are doubtful; see the notes after them.", "structure": {"cell": {"a": 12.523, "b": 12.452, "c": 6.719, "beta": 115.32}, "sites": [["Na", "4e", 0, 0.052, 0.25], ["Ca", "4e", 0, 0.7131, 0.25], ["Mn", "8f", 0.2184, 0.1631, 0.6408], ["H", "8f", 0.1265, 0.5006, 0.8008], ["P", "4e", 0, 0.3099, 0.25], ["P", "8f", 0.2133, 0.1038, 0.1149], ["O", "8f", 0.0451, 0.2373, 0.4565], ["O", "8f", 0.0984, 0.3821, 0.2411], ["O", "8f", 0.1487, 0.0021, 0.5939], ["O", "8f", 0.1527, 0.4223, 0.8402], ["O", "8f", 0.1601, 0.1691, 0.902], ["O", "8f", 0.2171, 0.1704, 0.3082]], "relaxed_in": "r²SCAN+U (U = 1.7 eV on Mn)", "starting_structure": "a measured one from the Crystallography Open Database"}, "values": {"electron_mass_mₑ": 0.5, "electron_masses_by_direction_mₑ": {"at 11° from a": 0.48, "along b": 0.49, "at 11° from the normal to the ab plane": 0.52}, "electron_density_of_states_mass_mₑ": 0.49, "effective_density_of_conduction_states_at_300_K_per_cm3": 8.6e+18, "distance_to_the_next_conduction_band_of_its_spin_eV": 0.78, "hole_mass_mₑ": 3.8, "hole_masses_by_direction_mₑ": {"along b": 1.6, "along c": 6.6, "normal to the bc plane": "over 50"}, "hole_density_of_states_mass_mₑ": 6.6, "effective_density_of_valence_states_at_300_K_per_cm3": 4.3e+20, "distance_to_the_next_valence_band_of_its_spin_eV": 0.0}, "ground_state": {"method": "r²SCAN+U", "program": "dft", "energy_above_hull_meV_per_atom": 0, "magnetic_order": "antiferromagnetic"}, "notes_on_the_results": {"notes": ["Holes: 1.60 mₑ along b, 6.61 along c and 140 normal to the bc plane, with a harmonic mean of 3.82. Their density-of-states mass, with all bands and valleys, is 6.61 mₑ. At the edge's own wavevector, the next band of its spin lies 0.01 eV lower. Among the states within 0.1 eV of the edge, that vertical distance falls to zero.", "The magnetic cell is twice as large as the crystal's primitive cell. That folds the bands, so the next band can be the same one, brought from another wavevector."], "on_the_method": {"known_error": "We have no test on magnets or on bands as narrow as its holes', whose masses depend strongly on the functional and the U, and whose real carriers often hop as small polarons."}}, "run_times": {"this_property": ["r²SCAN+U single point with band energies, 8 runs (84 atoms, 48 k-points, spin-polarised): from 1.8 min (bands at 24 k-points) to 8.2 min (bands at 172 k-points) on 16 vCPUs (AMD EPYC), summing to 49 min.", "BoltzTraP2, band interpolation and Boltzmann transport (84 atoms, 20 bands, 415 irreducible k-points): 5 s on 4 vCPUs (Intel Xeon).", "Together these used 13 vCPU-hours."]}}